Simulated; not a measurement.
{"series": "Core levels after adsorption of the hydrides of group 15 on bare W(110)", "what_changes": "the element", "about": "These values are gathered from the members' own records, and the series may have further members that aren't given here. A pair of members is compared in the methods that have both. The methods disagree on it if two put it in opposite orders, each by more than any stated margin, and it's otherwise too close to tell if one is within that margin. Signs are counted likewise. A percentage is null where the mean size is within the margin. Agreement between methods doesn't show that they're right.", "quantities": [{"quantity": "shift of the named atom's line from the free molecule's, in eV", "methods_and_checks": ["Plane-wave PAW DFT in VASP 6.6.1, as the difference of total energies with and without a core hole, corrected on a surface for the hole's periodic images. Each functional takes the same structure, which r²SCAN+rVV10 in our DFT code relaxed, mostly from a learned potential's proposal. Each element's binding energies are tied to one measured line, so the functionals' agreement on their size shows little, and it's their changes between members that test them. The runs have a frozen core, and on our test molecules r²SCAN's 2p shifts of Al, Si, P and S were on average 6 to 7% larger than all-electron PySCF's, by up to 0.6 eV, and some metals' were off by as large a share or more. A small shift whose initial- and final-state parts nearly cancel can be off by a larger one. A member with unlike atoms of an element gives the sort that its note names. Unless the quantity names an element, that atom can be of another element from one member to the next, as the one that binds comes first. Outside metals each face has its own zero, its vacuum level, so a change of binding energy between faces includes that of their potentials, and spectra wouldn't show it as it stands. Members can differ in their site and coverage, and their own records have the known errors."], "members": [{"member": "NH3", "note": "1s of N in NH3, bonded to 3 H, and to W of the surface; counted from free NH3's N bonded to 3 H; its sort is unchecked against measurements", "r²SCAN": -0.42, "RPBE": -0.66, "PBEsol": -0.45}, {"member": "PH3", "note": "2p3/2 of P in PH3, bonded to 3 H, and to W of the surface; counted from free PH3's P bonded to 3 H; its own record has a doubt; its sort is unchecked against measurements", "r²SCAN": -1.49, "RPBE": -1.72, "PBEsol": -1.54}, {"member": "AsH3", "note": "3d5/2 of As in AsH3, bonded to 3 H, and to W of the surface; counted from free AsH3's As bonded to 3 H; its sort is unchecked against measurements", "r²SCAN": -1.6, "RPBE": -1.81, "PBEsol": -1.62}], "agreement": {"margin": 0.1, "all methods": {"on_each_member's_sign": {"agree": 3, "disagree": 0}, "on_each_pair's_order": {"agree": 2, "disagree": 0, "too_close_to_tell": 1}}, "RPBE against r²SCAN": {"on_each_member's_sign": {"agree": 3, "disagree": 0}, "on_each_pair's_order": {"agree": 2, "disagree": 0, "too_close_to_tell": 1}, "mean_difference": -0.227, "mean_absolute_difference_as_percent_of_the_mean_size": 19.4, "mean_absolute_difference_in_changes_between_members_as_percent_of_their_mean_size": 2.5}, "PBEsol against r²SCAN": {"on_each_member's_sign": {"agree": 3, "disagree": 0}, "on_each_pair's_order": {"agree": 2, "disagree": 0, "too_close_to_tell": 1}, "mean_difference": -0.0333, "mean_absolute_difference_as_percent_of_the_mean_size": 2.8, "mean_absolute_difference_in_changes_between_members_as_percent_of_their_mean_size": 2.5}}}, {"quantity": "shift from the substrate's own line, of a surface atom that the species has changed, in eV", "methods_and_checks": ["Plane-wave PAW DFT in VASP 6.6.1, as the difference of total energies with and without a core hole, corrected on a surface for the hole's periodic images. Each functional takes the same structure, which r²SCAN+rVV10 in our DFT code relaxed, mostly from a learned potential's proposal. Each element's binding energies are tied to one measured line, so the functionals' agreement on their size shows little, and it's their changes between members that test them. The runs have a frozen core, and on our test molecules r²SCAN's 2p shifts of Al, Si, P and S were on average 6 to 7% larger than all-electron PySCF's, by up to 0.6 eV, and some metals' were off by as large a share or more. A small shift whose initial- and final-state parts nearly cancel can be off by a larger one. A member with unlike atoms of an element gives the sort that its note names. Unless the quantity names an element, that atom can be of another element from one member to the next, as the one that binds comes first. Outside metals each face has its own zero, its vacuum level, so a change of binding energy between faces includes that of their potentials, and spectra wouldn't show it as it stands. Members can differ in their site and coverage, and their own records have the known errors."], "members": [{"member": "NH3", "note": "4f7/2 of surface W bonded to 10 W, and to N of the species; its sort is unchecked against measurements", "r²SCAN": -0.05, "RPBE": -0.06, "PBEsol": -0.05}, {"member": "PH3", "note": "4f7/2 of surface W bonded to 10 W, and to P of the species; its own record has a doubt; its sort is unchecked against measurements", "r²SCAN": -0.42, "RPBE": -0.38, "PBEsol": -0.37}, {"member": "AsH3", "note": "4f7/2 of surface W bonded to 10 W, and to As of the species; its sort is unchecked against measurements", "r²SCAN": -0.34, "RPBE": -0.32, "PBEsol": -0.31}], "agreement": {"margin": 0.1, "all methods": {"on_each_member's_sign": {"agree": 2, "disagree": 0, "too_close_to_tell": 1}, "on_each_pair's_order": {"agree": 2, "disagree": 0, "too_close_to_tell": 1}}, "RPBE against r²SCAN": {"on_each_member's_sign": {"agree": 2, "disagree": 0, "too_close_to_tell": 1}, "on_each_pair's_order": {"agree": 2, "disagree": 0, "too_close_to_tell": 1}, "mean_difference": 0.0167, "mean_absolute_difference_as_percent_of_the_mean_size": 8.6, "mean_absolute_difference_in_changes_between_members_as_percent_of_their_mean_size": 13.5}, "PBEsol against r²SCAN": {"on_each_member's_sign": {"agree": 2, "disagree": 0, "too_close_to_tell": 1}, "on_each_pair's_order": {"agree": 2, "disagree": 0, "too_close_to_tell": 1}, "mean_difference": 0.0267, "mean_absolute_difference_as_percent_of_the_mean_size": 9.9, "mean_absolute_difference_in_changes_between_members_as_percent_of_their_mean_size": 13.5}}}]}